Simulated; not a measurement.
{"series": "Ni in place of Si at the dislocations of Si", "what_changes": "the dislocation", "about": "These values are gathered from the members' own records, and the series may have further members that aren't given here. A pair of members is compared in the methods that have both. The methods disagree on it if two put it in opposite orders, each by more than any stated margin, and it's otherwise too close to tell if one is within that margin. Signs are counted likewise. A percentage is null where the mean size is within the margin. Agreement between methods doesn't show that they're right.", "quantities": [{"quantity": "the binding energy at the best place found, with the Fermi level at mid-gap unless a note says otherwise, in eV (positive for attraction)", "methods_and_checks": ["Plane-wave PAW DFT, on periodic arrays of dislocations 1 to 4 nm apart. r²SCAN relaxed the structures, and the other methods are single points. This kind of calculation missed its small check against measurements. In Si, r²SCAN binds neutral O 44% and neutral B 90% more strongly than measured, and neutral Au 53% more weakly, though measurements average over sites. A weaker check of sites, mostly against images of nitride alloys, passed with 9 of 10: in eight cases in GaN, AlN and diamond (four from one experiment) r²SCAN puts the solute on the observed side of the core, as its size alone would, and in GaN it picks the dislocation that gathers more Al, but not the one that gathers more Mg. Binding energies in other hosts, and the charge levels, are unchecked."], "members": [{"member": "30° Shockley partial", "note": "Its charge is 0 at the core and −1 in the perfect crystal.", "r²SCAN": 1.05, "HSE06": 1.18, "dielectric-dependent r²SCAN hybrid": 1.04}, {"member": "90° Shockley partial (double period)", "note": "Its charge is 0 at the core and −1 in the perfect crystal.", "r²SCAN": 1.14, "HSE06": 1.3, "dielectric-dependent r²SCAN hybrid": 1.15}, {"member": "90° Shockley partial (single period)", "note": "Its charge is 0 at the core and −1 in the perfect crystal. Its record lists doubts.", "r²SCAN": 1.61, "HSE06": 1.81, "dielectric-dependent r²SCAN hybrid": 1.64}, {"member": "Frank partial of interstitial type", "note": "Its charge is 0 at the core and −1 in the perfect crystal.", "r²SCAN": 1.72, "HSE06": 1.92, "dielectric-dependent r²SCAN hybrid": 1.75}, {"member": "Frank partial of vacancy type", "note": "Its charge is 0 at the core and −1 in the perfect crystal.", "r²SCAN": 1.96, "HSE06": 2.16, "dielectric-dependent r²SCAN hybrid": 1.98}, {"member": "perfect 60° dislocation (glide set)", "note": "Its charge is 0 at the core and −1 in the perfect crystal. In r²SCAN the clean cell would itself take up charge at that Fermi level, so the neutral line isn't the true reference there.", "r²SCAN": 1.97, "HSE06": 2.22, "dielectric-dependent r²SCAN hybrid": 2.03}, {"member": "Lomer edge dislocation", "note": "Its charge is 0 at the core and −1 in the perfect crystal. Its record lists other doubts.", "r²SCAN": 1.13, "HSE06": 1.17, "dielectric-dependent r²SCAN hybrid": 1.08}, {"member": "perfect screw dislocation (glide set)", "note": "Its charge is 0 at the core and −1 in the perfect crystal.", "r²SCAN": 1.52, "HSE06": 1.72, "dielectric-dependent r²SCAN hybrid": 1.55}], "agreement": {"margin": 0.03, "all methods": {"on_each_member's_sign": {"agree": 8, "disagree": 0}, "on_each_pair's_order": {"agree": 25, "disagree": 0, "too_close_to_tell": 3}}, "HSE06 against r²SCAN": {"on_each_member's_sign": {"agree": 8, "disagree": 0}, "on_each_pair's_order": {"agree": 25, "disagree": 0, "too_close_to_tell": 3}, "mean_difference": 0.173, "mean_absolute_difference_as_percent_of_the_mean_size": 11.4, "mean_absolute_difference_in_changes_between_members_as_percent_of_their_mean_size": 15.6}, "dielectric-dependent r²SCAN hybrid against r²SCAN": {"on_each_member's_sign": {"agree": 8, "disagree": 0}, "on_each_pair's_order": {"agree": 26, "disagree": 0, "too_close_to_tell": 2}, "mean_difference": 0.015, "mean_absolute_difference_as_percent_of_the_mean_size": 2.0, "mean_absolute_difference_in_changes_between_members_as_percent_of_their_mean_size": 8.4}}}]}